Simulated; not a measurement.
{"material": "amorphous SiO₂/largely crystalline HfO₂ with an oxide layer of 50% Be and 50% In", "family": "dipole layers between amorphous silica and largely crystalline hafnia", "design": {"dopant": "Be", "codopant": "In", "share": 50}, "added_cations_1e14_per_cm2": {"Be": 3.63, "In": 3.63}, "method": "Learned potentials made this structure. NEP89 quenched the two films, and PET-MAD relaxed them, and then, with every mass set to 25 u, melted the middle of the stack at 5000 K, held it at 3200 K for 4.5 ps, cooled it to 1400 K in 9 ps and then to 100 K, and relaxed it. r²SCAN at 500 eV (PAW, Γ point, dipole correction) then relaxed it for up to 12 steps, towards 0.12 eV/Å. Atoms tagged 0 stayed where the potentials put them, and those tagged 2 moved as one body. The undoped stacks' and crystalline oxides' values were calculated beforehand in the DFT code, with the same PAW files. A threshold shift is the vacuum step of a blank, which is the same stack with a layer of HfO₂, less this stack's.", "check_against_measurements": "This method missed its check: for six elements, differences between mean shifts were 0.32 V off, where 0.25 was allowed and predicting no change gives 0.44. That supports a large change's direction, and not its size. The other quantities are unchecked. No measured shift was compared for Be. No measured shift was compared for In.", "limits": "There is no silicon channel, gate metal or fixed charge, and the layer was put at the interface by hand. The potentials have no explicit long-range electrostatics. PET-MAD's energies favour large dipoles more than r²SCAN's do, so it probably exaggerates differences between layers. The slab's free faces can set its gap. The melt's height is fixed by an assumed volume for each oxide, which the added thickness mostly repeats.", "note": "This is one small glass. Its step scatters from glass to glass by 0.6 to 1.2 V, depending on the layer, so only the mean of many is a prediction. A state's shares are as the DFT code divides it among the atoms, and another division would give other shares.", "zero_of_the_shifts": "The blank only adds HfO₂ to HfO₂, which should shift nothing, yet its vacuum step lies 0.26 ± 0.05 V from that of the stack with no layer, for an unknown cause. So the zero of these shifts is unsure by about that much, and those from the blank were mostly more negative than the measured ones. This layer's mean shift is negative from the blank and positive from the stack with no layer, so the calculation doesn't show which way it moves a threshold.", "threshold_shift_of_all_cells_V": {"mean": -0.078, "standard_error": 0.077, "cells": 125, "mean_from_the_stack_with_no_layer": 0.182}, "r2SCAN": {"vacuum_step_hafnia_less_silica_eV": -2.334, "slab_gap_eV": 2.778, "highest_filled_state_shares": {"O": 0.94, "Si": 0.04, "Hf": 0.0, "In": 0.02, "Be": 0.0}, "lowest_empty_state_shares": {"O": 0.54, "Si": 0.01, "Hf": 0.13, "In": 0.32, "Be": 0.0}, "threshold_shift_V": 0.654, "largest_force_left_eV_per_angstrom": 0.119, "dopants": {"Be": {"effective_coordination_number": 3.29, "oxygen_bond_angstrom": 1.61, "share_of_its_oxygens_on_Si": 0.43, "share_of_its_oxygens_on_Hf": 0.86}, "In": {"effective_coordination_number": 5.05, "oxygen_bond_angstrom": 2.151, "share_of_its_oxygens_on_Si": 0.4, "share_of_its_oxygens_on_Hf": 0.8}}, "Si_O_Si_bridges": 39, "oxygens_on_one_Si": 19, "O_O_bonds": 0}, "structure_from_the_learned_potentials": {"cell_angstrom": [10.5, 10.5, 28.0], "elements": "O O Si O O Si O Si Si O O O Si O O O O O O O O O O Si O O O O O Si Si O Si Si O O O O Si O O O O Si Si O Si Si Si O O Si Si O Si O O O Si O O O Si O Si O O Si O O O Si O O Hf O O O Hf O Hf O O O O O O Hf O O Hf O O O O O Hf O Hf O Hf O Hf O Hf Hf O Hf Hf Hf O Hf O O Hf O O Hf O Hf O Hf O O O O O O O O Hf Hf O Hf O O O O Hf O Hf O O O O In O O In O Be O O O O In Be In Be O Be O", "tags": "101110010000011110111100011001100101111000100010100000101101001000011010121221211211122112111121122211222212222121212122112212211112111222211212111111111111111111", "positions_angstrom": [[6.892, 8.145, 11.505], [4.267, 9.809, 8.743], [10.108, 10.226, 11.212], [8.954, 4.048, 15.936], [10.015, 3.85, 13.632], [1.011, 0.326, 6.696], [6.202, 9.382, 6.823], [10.294, 0.677, 13.875], [4.406, 6.244, 7.164], [1.91, 1.123, 5.594], [3.037, 5.492, 7.555], [6.726, 3.792, 5.135], [10.164, 8.204, 6.583], [1.109, 6.506, 9.943], [7.36, 3.225, 14.034], [1.245, 1.383, 14.104], [7.255, 2.002, 11.641], [7.624, 4.59, 7.553], [2.523, 9.184, 10.347], [0.17, 8.903, 12.029], [9.477, 6.045, 18.128], [0.605, 0.382, 10.141], [8.337, 10.475, 7.813], [10.288, 6.881, 9.124], [7.386, 8.302, 8.862], [1.976, 4.022, 9.341], [8.706, 9.768, 10.579], [5.408, 3.419, 7.417], [9.9, 5.67, 8.118], [4.702, 0.363, 9.913], [10.47, 8.092, 13.622], [10.489, 1.35, 7.401], [3.357, 1.663, 6.121], [2.018, 4.586, 10.851], [8.288, 2.269, 6.481], [1.052, 5.277, 16.856], [3.015, 5.788, 11.448], [0.657, 4.653, 11.769], [8.01, 8.31, 10.342], [9.252, 4.658, 5.631], [2.946, 2.609, 7.402], [0.332, 9.541, 5.97], [3.238, 1.103, 9.978], [2.288, 4.052, 7.73], [7.985, 3.82, 6.163], [8.599, 2.178, 9.117], [7.177, 2.231, 10.063], [4.647, 9.438, 7.202], [2.087, 10.48, 9.546], [0.233, 6.815, 5.948], [1.908, 10.267, 7.92], [6.268, 4.406, 8.406], [8.918, 1.454, 7.72], [4.84, 5.424, 5.799], [4.162, 4.429, 18.134], [10.433, 8.205, 8.197], [6.004, 1.232, 9.46], [6.572, 3.751, 9.83], [7.622, 9.087, 7.476], [9.11, 7.124, 10.254], [4.16, 0.255, 6.349], [5.475, 5.844, 8.373], [8.848, 3.238, 14.581], [4.175, 7.852, 6.955], [10.364, 5.351, 6.586], [8.543, 8.26, 6.424], [1.026, 4.237, 6.729], [5.592, 8.864, 12.199], [4.409, 7.772, 12.34], [4.233, 2.712, 5.205], [9.87, 0.884, 12.346], [5.255, 3.833, 5.82], [1.61, 7.765, 13.651], [6.772, 0.671, 22.805], [6.74, 2.46, 18.564], [6.775, 4.171, 22.815], [1.52, 0.669, 22.805], [3.19, 3.187, 18.112], [2.816, 9.412, 22.436], [2.155, 5.174, 14.084], [9.452, 7.822, 17.247], [9.542, 2.419, 21.046], [5.975, 0.65, 19.104], [0.581, 4.1, 19.158], [10.061, 9.634, 14.32], [9.213, 7.671, 22.857], [6.82, 5.918, 20.853], [5.106, 3.321, 15.124], [5.402, 4.126, 19.162], [6.817, 9.421, 20.848], [1.314, 6.106, 18.685], [0.239, 0.628, 19.245], [7.121, 10.348, 16.484], [5.628, 7.597, 19.064], [6.821, 2.428, 20.851], [2.232, 7.739, 17.207], [1.688, 6.596, 15.468], [1.568, 5.915, 20.853], [2.819, 2.415, 22.439], [6.772, 7.672, 22.806], [6.571, 9.379, 18.342], [5.131, 10.128, 11.302], [8.068, 9.418, 22.432], [4.288, 9.414, 21.046], [0.154, 0.669, 21.332], [8.069, 2.417, 22.436], [3.151, 2.834, 14.882], [8.069, 5.918, 22.438], [2.817, 5.913, 22.441], [0.154, 7.668, 21.332], [3.962, 7.665, 22.863], [3.91, 6.107, 13.331], [3.967, 4.164, 22.865], [3.71, 6.989, 15.161], [5.403, 7.666, 21.335], [2.961, 0.258, 18.691], [4.291, 5.916, 21.052], [5.454, 10.429, 15.276], [1.52, 7.665, 22.808], [0.157, 4.168, 21.336], [1.492, 1.368, 16.792], [1.86, 1.868, 18.767], [9.213, 0.666, 22.856], [9.54, 9.419, 21.04], [8.679, 2.112, 17.916], [3.961, 0.66, 22.859], [1.571, 2.425, 20.852], [9.772, 6.717, 13.086], [7.443, 7.532, 17.234], [5.192, 4.783, 13.79], [2.401, 9.874, 17.084], [5.408, 4.168, 21.339], [3.375, 0.2, 15.512], [9.579, 4.033, 17.769], [0.259, 7.896, 19.107], [4.293, 2.418, 21.052], [1.567, 9.416, 20.849], [9.216, 4.166, 22.859], [5.402, 0.666, 21.333], [7.873, 4.219, 18.765], [1.646, 3.36, 13.388], [1.524, 4.168, 22.814], [8.685, 9.458, 18.421], [9.541, 5.918, 21.049], [0.246, 9.579, 17.145], [1.968, 7.671, 11.416], [4.847, 9.187, 17.012], [3.332, 5.783, 18.565], [9.175, 0.476, 16.818], [5.599, 1.584, 14.081], [6.738, 2.172, 13.044], [10.312, 7.477, 15.418], [5.849, 2.459, 16.805], [2.674, 3.326, 11.778], [4.85, 4.958, 16.736], [7.168, 6.106, 18.779], [10.294, 9.63, 18.946], [4.425, 7.141, 17.146], [10.126, 5.284, 12.73], [9.285, 1.576, 14.872], [2.385, 1.504, 15.388], [5.902, 9.324, 13.746]]}, "structure_after_r2SCAN": {"cell_angstrom": [10.5, 10.5, 28.0], "elements": "O O Si O O Si O Si Si O O O Si O O O O O O O O O O Si O O O O O Si Si O Si Si O O O O Si O O O O Si Si O Si Si Si O O Si Si O Si O O O Si O O O Si O Si O O Si O O O Si O O Hf O O O Hf O Hf O O O O O O Hf O O Hf O O O O O Hf O Hf O Hf O Hf O Hf Hf O Hf Hf Hf O Hf O O Hf O O Hf O Hf O Hf O O O O O O O O Hf Hf O Hf O O O O Hf O Hf O O O O In O O In O Be O O O O In Be In Be O Be O", "tags": "101110010000011110111100011001100101111000100010100000101101001000011010121221211211122112111121122211222212222121212122112212211112111222211212111111111111111111", "positions_angstrom": [[6.94, 8.084, 11.5], [4.267, 9.809, 8.743], [10.15, 10.163, 11.216], [9.073, 3.997, 15.892], [10.253, 3.764, 13.646], [1.011, 0.326, 6.696], [6.202, 9.382, 6.823], [10.479, 0.59, 13.832], [4.406, 6.244, 7.164], [1.91, 1.123, 5.594], [3.037, 5.492, 7.555], [6.726, 3.792, 5.135], [10.164, 8.204, 6.583], [1.106, 6.522, 9.938], [7.589, 3.094, 13.983], [1.471, 1.224, 13.96], [7.391, 1.96, 11.575], [7.624, 4.59, 7.553], [2.554, 9.129, 10.316], [0.24, 8.864, 12.054], [9.606, 5.759, 18.093], [0.641, 0.332, 10.156], [8.337, 10.475, 7.813], [10.288, 6.881, 9.124], [7.386, 8.302, 8.862], [1.998, 3.968, 9.328], [8.747, 9.718, 10.592], [5.408, 3.419, 7.417], [9.9, 5.67, 8.118], [4.722, 0.339, 9.926], [10.637, 8.004, 13.599], [10.489, 1.35, 7.401], [3.357, 1.663, 6.121], [2.188, 4.462, 10.826], [8.288, 2.269, 6.481], [1.227, 5.219, 16.695], [3.157, 5.718, 11.301], [0.842, 4.503, 11.741], [8.031, 8.277, 10.327], [9.252, 4.658, 5.631], [2.946, 2.609, 7.402], [0.332, 9.541, 5.97], [3.251, 1.059, 10.021], [2.288, 4.052, 7.73], [7.985, 3.82, 6.163], [8.599, 2.178, 9.117], [7.19, 2.227, 10.029], [4.647, 9.438, 7.202], [2.115, 10.436, 9.542], [0.233, 6.815, 5.948], [1.908, 10.267, 7.92], [6.268, 4.406, 8.406], [8.918, 1.454, 7.72], [4.84, 5.424, 5.799], [4.492, 4.162, 17.933], [10.433, 8.205, 8.197], [6.002, 1.228, 9.464], [6.558, 3.745, 9.833], [7.622, 9.087, 7.476], [9.106, 7.084, 10.246], [4.16, 0.255, 6.349], [5.475, 5.844, 8.373], [9.062, 3.144, 14.555], [4.175, 7.852, 6.955], [10.364, 5.351, 6.586], [8.543, 8.26, 6.424], [1.026, 4.237, 6.729], [5.66, 8.825, 12.191], [4.491, 7.709, 12.303], [4.233, 2.712, 5.205], [9.906, 0.81, 12.361], [5.255, 3.833, 5.82], [1.8, 7.748, 13.612], [7.126, 0.348, 22.627], [7.016, 2.116, 18.335], [7.129, 3.847, 22.637], [1.875, 0.346, 22.627], [3.447, 2.985, 17.838], [3.17, 9.088, 22.258], [2.398, 5.078, 13.956], [9.725, 7.5, 17.138], [9.896, 2.096, 20.868], [6.296, 0.343, 18.965], [0.93, 3.794, 18.943], [10.23, 9.567, 14.366], [9.568, 7.348, 22.679], [7.174, 5.594, 20.675], [5.319, 3.154, 14.962], [5.679, 3.766, 18.976], [7.171, 9.098, 20.67], [1.719, 5.836, 18.522], [0.571, 0.334, 19.073], [7.493, 10.114, 16.401], [5.948, 7.312, 18.9], [7.175, 2.104, 20.673], [2.653, 7.534, 17.062], [1.982, 6.511, 15.315], [1.923, 5.592, 20.675], [3.173, 2.092, 22.261], [7.127, 7.349, 22.628], [6.935, 9.085, 18.203], [5.178, 10.086, 11.301], [8.422, 9.094, 22.254], [4.643, 9.09, 20.868], [0.509, 0.346, 21.154], [8.423, 2.094, 22.258], [3.347, 2.692, 14.784], [8.423, 5.595, 22.26], [3.172, 5.59, 22.263], [0.508, 7.345, 21.154], [4.316, 7.342, 22.685], [4.158, 5.916, 13.133], [4.321, 3.84, 22.687], [4.028, 6.754, 14.99], [5.757, 7.342, 21.157], [3.296, 0.133, 18.536], [4.645, 5.592, 20.874], [5.768, 10.399, 15.272], [1.874, 7.342, 22.63], [0.512, 3.845, 21.158], [1.692, 1.129, 16.631], [2.113, 1.688, 18.571], [9.567, 0.342, 22.678], [9.894, 9.096, 20.862], [8.972, 1.832, 17.728], [4.315, 0.337, 22.681], [1.925, 2.102, 20.674], [10.009, 6.609, 13.01], [7.702, 7.275, 17.05], [5.402, 4.548, 13.572], [2.778, 9.671, 16.967], [5.762, 3.844, 21.161], [3.667, 0.078, 15.413], [9.806, 3.775, 17.672], [0.633, 7.544, 18.936], [4.648, 2.094, 20.874], [1.921, 9.093, 20.671], [9.571, 3.843, 22.681], [5.757, 0.342, 21.155], [8.106, 3.869, 18.658], [1.859, 3.233, 13.327], [1.878, 3.844, 22.636], [9.039, 9.124, 18.291], [9.895, 5.595, 20.871], [0.627, 9.257, 17.073], [2.081, 7.589, 11.376], [5.147, 9.016, 16.897], [3.714, 5.542, 18.358], [9.588, 0.185, 16.682], [5.815, 1.454, 13.933], [6.94, 2.081, 12.973], [10.534, 7.326, 15.298], [6.048, 2.027, 16.58], [2.922, 3.255, 11.736], [5.261, 4.689, 16.572], [7.445, 5.786, 18.588], [10.7, 9.328, 18.717], [4.813, 6.931, 16.927], [10.336, 5.168, 12.699], [9.555, 1.526, 14.864], [2.618, 1.316, 15.246], [6.04, 9.251, 13.727]]}, "run_times": ["melt and quench of 2 cells with the learned potential PET-MAD, 64 runs (162 atoms): 2,107 to 5,176 s each on 4 vCPUs (AMD EPYC, Intel Xeon).", "r²SCAN relaxation, 128 runs (162 atoms): 114 to 849 s each on 16 vCPUs (AMD EPYC, Intel Xeon).", "HSE06 single point, 4 runs (162 atoms): 663 to 802 s each on 16 vCPUs (Intel Xeon)."]}